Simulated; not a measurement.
{"title": "Diffusion of Pd through Ta₂C, by Ta vacancies", "series": ["Guests in Ta₂C, on the Ta site", "Pd in conducting carbides, on a metal's site"], "method": "Plane-wave PAW DFT in our DFT code, in a neutral periodic cell of the ideal crystal, of fixed size, at 0 K, with no zero-point energy or spin–orbit coupling. The learned potentials PET-MAD-S 1.6 and PET-OMat-S 1.0 proposed starting structures, and give none of the values. r²SCAN relaxed them with quicker settings: a 2×2×2 k-mesh, a smearing of 0.2 eV, coarser grids, larger cores for a host's late metals, and plane waves that fade out around 390 eV. r²SCAN's energies are single points at those structures, on a 6×6×6 mesh (interpolated from a coarser one) with that cutoff at 390 eV and a search for lower electronic and magnetic states, and are extrapolated from a smearing of 0.1 eV to none. PBEsol, RPBE and optB86b-vdW gave single points on the coarse mesh, with spin only where r²SCAN has moments and with those structures stretched to each one's own lattice, and take r²SCAN's correction for the mesh. Tantalum has 13 valence electrons.", "search": "As the barrier was high, each potential led a search of its own. In the one that is kept, the potential found 31 forms and tried 181 paths between them. Over both, r²SCAN made 38 relaxations, screened the saddles that could matter by single points, and made 22 climbing-image elastic bands, from bent starts. No saddle's vibrations were calculated. The search allows one vacancy, within 5.5 Å of the guest, and at most one host atom on a wrong site, so it leaves out clusters of vacancies. This is diffusion through the perfect lattice, while in a real film grain boundaries are often much faster.", "definitions": "The migration barrier is the highest saddle of the lowest path found on which the guest can travel without end, over the defect's lowest form. The pair has to travel as a whole, so the vacancy must also get round the guest, or leave it and come back. A binding energy is positive where the two attract. The activation energies are the highest saddle over the lone guest on its site, with and without the cost of making the vacancy, and hold at low temperature while few guests are paired. But where a vacancy costs less than the binding energy, most guests on these sites are paired in equilibrium, so the one with equilibrium vacancies counts from the pair, and equals the migration barrier. Clusters aren't allowed for. A guest that prefers another sort of site has to pay that difference too. A removed host atom goes to a reservoir at either of two limits. Each is where the host meets that pure element (body-centred cubic Ta; diamond) or, if that comes first, where the other element's vacancies cost nothing. Each method has its own limits, which are named as in r²SCAN. These are outer bounds, which ignore antisites, the host's other compounds and any that the guest would form. A relaxation volume is by how much the defect would swell the crystal at a fixed shape (which the bulk modulus also assumes), and directions are on the conventional cell's three axes.", "known_errors": "Against measurements, the main method's activation energies with equilibrium vacancies, taken at a pure element's chemical potential or midway between the two and not at these records' narrower limits, were 51% off on average (2.25 eV, and at worst 101% too high, for Mo in MoSi₂) for 10 cases in TiC, ZrC, NbC, NiAl, MoSi₂, TiSi₂, CoSi₂ and TiN, and 9 were too high. That misses our mark for the values. The other functionals erred alike. The cell's size and the search's limits explain a part. The rest, which wasn't tested, is probably that real samples are off stoichiometry, and diffuse by clusters of defects or along boundaries. So diffusion in a real film may be many decades faster. The barrier wasn't checked apart from the other terms. In tests, a final mesh 1.6 times as dense moved 9 barriers by 0.01 eV on average (0.4% of their size, and 0.03 eV at most), and 21 vacancies' formation energies by 0.03 eV on average (1.4% of their size, and 0.13 eV at most). Cells of twice the size moved 14 barriers by 0.09 eV on average (3.0% of their size, and 0.39 eV at most), and 12 vacancies' formation energies by 0.07 eV on average (2.3% of their size, and 0.29 eV at most). VASP in our DFT code's place moved 7 barriers by 0.01 eV on average (0.3% of their size, and 0.02 eV at most), and 4 vacancies' formation energies by 0.01 eV on average (0.3% of their size, and 0.02 eV at most). The search can miss a lower path or form. Of 53 routes that a test searched again, twice as hard and with other potentials, 4 ended with a saddle or a resting form over 0.1 eV lower, and 2 with one that much higher, by up to 23% of the barrier. Binding energies are less sure in proportion. The denser mesh moved 7 of them by 0.03 eV on average (9% of their size, and 0.06 eV at most), and the larger cells moved 10 by 0.04 eV (10%, and 0.14 eV at most).", "doubts": ["Some of these results are doubtful; see the notes after them."], "host": {"name": "Ta₂C", "structure": "anti-CdI₂ type", "space_group": "P-3m1 (164)", "r²SCAN lattice constants, Å": [3.11, 3.11, 4.942], "r²SCAN bulk modulus, GPa": 270, "supercell": "108 sites, at least 11.85 Å from their images", "formation energy, eV per atom": {"r²SCAN": -0.73, "PBEsol": -0.67, "RPBE": -0.66, "optB86b-vdW": -0.66}, "r²SCAN mean Bader charges, e": {"Ta": 1.0, "C": -2.01}, "r²SCAN chemical potentials, in eV from the pure elements'": {"Ta-rich": {"Ta": 0.0, "C": -2.19}, "C-rich": {"Ta": -1.1, "C": 0.0}}}, "values": {"migration barrier, eV": {"r²SCAN": 3.35, "PBEsol": 3.23, "RPBE": 3.27, "optB86b-vdW": 3.21}, "vacancy's formation energy, eV": {"against pure Ta": {"r²SCAN": 5.46, "PBEsol": 5.68, "RPBE": 5.16, "optB86b-vdW": 5.49}, "Ta-rich": {"r²SCAN": 5.46, "PBEsol": 5.68, "RPBE": 5.16, "optB86b-vdW": 5.49}, "C-rich": {"r²SCAN": 4.36, "PBEsol": 4.68, "RPBE": 4.17, "optB86b-vdW": 4.5}}, "activation energy with equilibrium vacancies, eV": {"Ta-rich": {"r²SCAN": 7.82, "PBEsol": 7.64, "RPBE": 7.31, "optB86b-vdW": 7.5}, "C-rich": {"r²SCAN": 6.73, "PBEsol": 6.64, "RPBE": 6.32, "optB86b-vdW": 6.5}}, "binding energy of the lowest pair, eV": {"r²SCAN": 0.99, "PBEsol": 1.28, "RPBE": 1.12, "optB86b-vdW": 1.2}, "activation energy at a fixed concentration of vacancies, eV": {"r²SCAN": 2.37, "PBEsol": 1.95, "RPBE": 2.16, "optB86b-vdW": 2.01}, "r²SCAN binding energy of a pair 4.94 Å apart, partly with the quicker settings, eV": 0.11, "the path's highest hop that moves the guest": {"in which": "the guest moves 3.15 Å", "its top over the lowest pair, eV": {"r²SCAN": 2.11, "PBEsol": 2.15, "RPBE": 1.97, "optB86b-vdW": 2.05}}, "directions": "That barrier is for travel within the (0 0 1) plane or any equivalent. A vacancy that goes further than 5.5 Å from the guest wasn't tried, and might open more directions at that barrier.", "migration barrier in all three dimensions (an upper bound), eV": {"r²SCAN": 3.56, "PBEsol": 3.92, "RPBE": 3.64, "optB86b-vdW": 3.7}, "agreement": "r²SCAN, PBEsol, RPBE and optB86b-vdW put the migration barrier from 3.21 to 3.35 eV, a spread of 4% of r²SCAN's value."}, "rates": {"about": "Each is log₁₀ of a rate in s⁻¹, as ν exp(−E/kT) with that functional's energy. ν is 2.7 THz, the frequency in a sine-shaped well of the limiting hop's r²SCAN height, length and mass. That leaves out the entropy and the number of equivalent hops, which can add two or more decades, and an error of 0.1 eV is 0.75 decades at 400 °C.", "one pair's passages over the highest saddle": {"100 °C": {"r²SCAN": -32.9, "PBEsol": -31.2, "RPBE": -31.8, "optB86b-vdW": -30.9}, "400 °C": {"r²SCAN": -12.7, "PBEsol": -11.8, "RPBE": -12.1, "optB86b-vdW": -11.6}, "800 °C": {"r²SCAN": -3.3, "PBEsol": -2.7, "RPBE": -2.9, "optB86b-vdW": -2.6}}}, "the lowest form, in r²SCAN": {"form": "The guest is on a site of Ta, 0.14 Å from its centre. Empty or shared sites: C (2.3 Å from the guest), C (2.3 Å from the guest), Ta (3.2 Å from the guest). An atom of C (4.1 Å from the guest) lies off the sites, 2.09 Å from an atom of Ta. An atom of C (4.1 Å from the guest) lies off the sites, 2.09 Å from an atom of Ta.", "guest's nearest atoms' distances, Å": {"C": [2.23]}, "guest's Bader charge, e": -0.98, "guest's Bader volume, Å³": 21.4, "guest's moment, μB": 0.0, "relaxation volume, Å³": -7.0, "atoms around the guest (x y z from it, Å)": "C -1.50 -0.86 1.41; Ta 1.54 0.89 -2.29; Ta 0.01 -1.80 -2.30; Ta -1.55 0.91 -2.30; Ta 3.04 0.00 0.14; Ta 1.52 2.63 0.14; Ta -1.52 -2.64 0.14; Ta -3.05 0.01 0.14; Ta 1.57 -2.68 0.11; Ta -1.53 2.70 0.11; Ta 0.07 -1.75 2.62; Ta -1.48 0.93 2.62"}, "the highest saddle, in r²SCAN": {"on a hop in which": "an atom of Ta moves 3.11 Å", "guest's nearest atoms' distances, Å": {"C": [2.28, 2.28], "Ta": [2.69, 2.95, 2.96]}, "guest's Bader charge, e": -0.94, "guest's Bader volume, Å³": 19.9, "guest's moment, μB": 0.0, "relaxation volume, Å³": -4.8, "atoms around the guest (x y z from it, Å)": "C -0.01 1.84 1.34; C 1.59 -0.93 1.34; Ta -2.33 -1.35 0.11; Ta -1.56 0.86 -2.36; Ta -0.03 -1.79 -2.36; Ta 1.55 0.89 -2.37; Ta 1.51 0.87 2.53; Ta -1.55 2.65 0.10; Ta 1.52 -2.67 0.10; Ta 1.54 2.68 0.07; Ta 3.09 -0.01 0.07; Ta -1.55 0.91 2.55; Ta 0.01 -1.80 2.55"}, "path": {"about": "Energies here are r²SCAN's with the quicker settings, over form A, which is the lowest with the final ones. These hops can be repeated without end, and each round advances the guest by 2.69 Å along [1 -1 0] on average.", "forms": {"A": {"energy, eV": 0.0, "form": "The guest is on a site of Ta, 0.14 Å from its centre. Empty or shared sites: C (2.3 Å from the guest), C (2.3 Å from the guest), Ta (3.2 Å from the guest). An atom of C (4.1 Å from the guest) lies off the sites, 2.09 Å from an atom of Ta. An atom of C (4.1 Å from the guest) lies off the sites, 2.09 Å from an atom of Ta."}, "B": {"energy, eV": 0.27, "form": "The guest is on a site of Ta, 0.07 Å from its centre. Empty or shared sites: C (2.2 Å from the guest), Ta (3.1 Å from the guest). An atom of C (4.0 Å from the guest) lies off the sites, 2.12 Å from an atom of Ta."}, "C": {"energy, eV": 0.63, "form": "The guest is on a site of Ta, 0.1 Å from its centre. Empty or shared sites: C (2.3 Å from the guest), Ta (3.1 Å from the guest). An atom of C (4.1 Å from the guest) lies off the sites, 2.14 Å from an atom of Ta."}}, "hops": [{"from": "A", "to": "B", "in which": "an atom of C moves 2.34 Å", "top, eV": 2.64}, {"from": "B", "to": "C", "in which": "an atom of Ta moves 3.06 Å", "top, eV": 3.34}, {"from": "C", "to": "C", "in which": "an atom of Ta moves 3.11 Å", "top, eV": 3.31}, {"from": "C", "to": "C", "in which": "the guest moves 3.15 Å", "top, eV": 2.07}, {"from": "C", "to": "B", "in which": "an atom of Ta moves 3.06 Å", "top, eV": 3.34}, {"from": "B", "to": "A", "in which": "an atom of C moves 2.34 Å", "top, eV": 2.64}]}, "notes_on_the_results": {"doubts": ["The host's atoms are arranged otherwise in the lowest pair than round the lone vacancy. The other methods take r²SCAN's choice for each, which may itself make their binding energies differ."]}, "run_times": ["r²SCAN relaxation of the perfect supercell, in our DFT code (108 atoms): 64 s on 16 vCPUs (AMD EPYC).", "r²SCAN single points at the full cutoff, on the fine mesh with a search for lower electronic states, and on the coarse mesh, in our DFT code, 2 runs (107 to 108 atoms): 641 to 657 s each on 16 vCPUs (AMD EPYC).", "single points in PBEsol, RPBE, optB86b-vdW, in our DFT code, 2 runs (107 to 108 atoms): 102 to 114 s each on 8 vCPUs (AMD EPYC).", "relaxations of a reference crystal or molecule in each functional, in our DFT code, 8 runs (1 to 8 atoms): 4 to 23 s each on 8 vCPUs (AMD EPYC, Intel Xeon).", "a search for forms and paths with the learned potential PET-OMat-S 1.0, which only proposes structures (107 atoms): 815 s on 8 vCPUs (AMD EPYC).", "a stretch of the search for the lowest path, which is many r²SCAN relaxations and elastic bands, in our DFT code, 2 runs (107 atoms): 201 to 319 s each on one H100.", "a search for forms and paths with the learned potential PET-MAD-S 1.6, which only proposes structures (107 atoms): 1,547 s on 8 vCPUs (Intel Xeon).", "r²SCAN single points at the full cutoff, on the fine mesh with a search for lower electronic states, and on the coarse mesh, in our DFT code, 6 runs (107 to 108 atoms): 28 to 41 s each on one H100.", "single points in PBEsol, RPBE, optB86b-vdW, in our DFT code, 2 runs (107 to 108 atoms): 12 to 66 s each on one H100.", "a search for single sites' forms with the learned potential PET-OMat-S 1.0, which only proposes structures, 2 runs (107 to 108 atoms): 61 to 214 s each on 4 vCPUs (AMD EPYC, Intel Xeon).", "r²SCAN relaxations of one site, in our DFT code, 2 runs (107 to 108 atoms): 91 to 220 s each on 8 vCPUs (AMD EPYC, AMD EPYC 9755)."]}